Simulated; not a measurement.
{"formula": "Hf3N4", "space_group": "I-43d", "property": "the elastic constants, and the bulk, shear and Young's moduli", "method": {"name": "small strains, starting from the crystal as relaxed in OFR2", "program": "VASP 6.6.1", "run_in": "OFR2", "as_run": ["VASP strained the relaxed crystal, in OFR2."], "in_general": "The cell is strained slightly along each independent direction, its atoms are relaxed, and the elastic constants are read from the stresses, in the ground state's own method and magnetic order. The moduli are Hill's means for a dense polycrystal at 0 K. They say how a perfect crystal gives at first, and nothing of when it yields or breaks. Our DFT code, VASP or ABINIT gives the forces and stresses, and our own scripts fit the constants to them. Outside our DFT code they also relax the atoms, and they correct VASP's stress for its cutoff."}, "notes": ["VASP strained the relaxed crystal, in OFR2."], "values": {"bulk_modulus_in_GPa": 251, "shear_modulus_in_GPa": 141, "Young's_modulus_in_GPa": 355}, "structure": {"cell": {"a": 6.67}, "sites": [["Hf", "12a", 0.375, 0, 0.25], ["N", "16c", 0.0688, 0.0688, 0.0688]], "relaxed_in": "OFR2", "starting_structure": "a measured one from the Crystallography Open Database"}, "notes_on_the_results": {"notes": ["Elastic constants in GPa (atoms relaxed under strains of about 1%): C₁₁ = 455, C₁₂ = 149, C₄₄ = 133.", "A polycrystal, by Hill's mean: bulk modulus 251 GPa, shear modulus 141 GPa, Young's modulus 355 GPa, Poisson's ratio 0.26."]}, "run_times": {"this_calculation": ["The learned potential PET-OMat, finite-difference Hessian to precondition DFT's relaxation, 3 runs (14 atoms): 7 to 10 s each on 4 vCPUs, summing to 27 s.", "VASP, OFR2 relaxation in a fixed cell for the elastic constants, 2 runs (14 atoms, 5×5×5 k-mesh): 4.0 min (3 steps) and 4.9 min (5 steps) on 16 vCPUs (Intel Xeon).", "VASP, OFR2 relaxation in a fixed cell for the elastic constants (14 atoms, 5×5×5 k-mesh, 2 steps): 2.9 min on 4 vCPUs (AMD EPYC).", "Together these used 2.6 vCPU-hours."]}}